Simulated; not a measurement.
{"title": "Si₄H₁₀(g) → Si₂H₅* + Si₂H₅*, at two bonded surface atoms (bare Ge and bare Ge) on otherwise H-covered Ge(110)", "sort": "dissociative adsorption", "process": "epitaxy on Ge from the vapour, or its doping, pretreatment or contamination", "equation": "Si₄H₁₀(g) → Si₂H₅* + Si₂H₅*", "surface": "H-covered Ge(110): unreconstructed. Each dangling bond bears H, except at the reacting site. The site is two bonded surface atoms (Ge and Ge), which are bare. What it costs to uncover a site isn't counted. In the equation, * marks a group on the surface.", "molecules": ["n-tetrasilane"], "series": [{"series": "dissociative adsorption, as the reaction changes (crystal: Ge; face: (110); cover of the other sites: H; at two bonded surface atoms (bare Ge and bare Ge))", "what_changes": "the reaction", "here": "Si₄H₁₀(g) → Si₂H₅* + Si₂H₅*"}, {"series": "dissociative adsorption, as the crystal changes (reaction: Si₄H₁₀(g) → Si₂H₅* + Si₂H₅*; face: (110); cover of the other sites: H; site: two bonded surface atoms)", "what_changes": "the crystal", "here": "Ge, at two bonded surface atoms (bare Ge and bare Ge)"}, {"series": "dissociative adsorption, as the face changes (reaction: Si₄H₁₀(g) → Si₂H₅* + Si₂H₅*; crystal: Ge; cover of the other sites: H)", "what_changes": "the face", "here": "(110), at two bonded surface atoms (bare Ge and bare Ge)"}], "method": {"slab": "The slab has 5 atomic layers, and was built at the bulk's r²SCAN+rVV10 lattice constants. Its lowest layer is held, as is the underside's ending of H. The top's reconstruction and cover were chosen, and weren't tested against others. For this record DFT relaxed all but the 24 held atoms of the slab's 82 (Ge₆₀H₂₂), in a periodic cell of 12.00 by 11.31 Å at 90° (1.36 nm²) that is 27.5 Å high.", "dft": "Plane-wave PAW DFT in our DFT code, with a cutoff of 510 eV (around which the plane waves fade out), a 2×2 mesh of k-points shifted from Γ by 0.5 and 0.5 of a step, Gaussian smearing of 0.02 eV and a dipole correction. Each gas is one molecule in a box, at the same cutoff. Structures were converged on r²SCAN+rVV10's own forces, to 0.03 eV/Å unless a doubt says otherwise, by our optimiser, in which a learned potential only chooses the next point. Each energy is then a single point with a search for lower electronic states, magnetic ones included. The values in HSE06-D3(BJ), rev-vdW-DF2 and RPBE are such single points on r²SCAN+rVV10's structures, and not those methods' own minima or saddles. RPBE has no dispersion term, so can put a state that dispersion binds, as it does a large adsorbed molecule, far too high.", "search": "Paths were searched with the potential PET-MAD (PET-MAD-S 1.6, learned from r²SCAN without spin), with D3(BJ) added. From 2 choices of reacting atoms it relaxed 112 poses with the bonds half made, tried to climb from 17 of them to saddles, and drove the bonds from 10 other starts, and found 10 paths, repeats included. 3 of the lowest paths were then tried in DFT. The record gives one that runs downhill from the gas if there is one, and otherwise the lowest, preferring those without side reactions. Each saddle has a negative curvature in DFT, and was followed down on both sides. A lower path, or another reaction altogether, may exist. Any barrier between the gas and the path's start wasn't searched for in DFT.", "clusters": "A value “on a cluster” is the slab's in HSE06-D3(BJ), plus the named method's less HSE06-D3(BJ)'s on H22Ge6Si4, which is cut from each structure around the reacting atoms, with H on its 10 cut bonds. A gas is its own cluster. Those runs are our DFT code's, all-electron and scalar-relativistic, with the functionals in x2c-TZVPPall with added diffuse functions, and with no counterpoise correction. Whatever the cluster leaves out, such as most of a molecule's binding by dispersion, stays the hybrid's. As a test of the cut, the change from r²SCAN+rVV10 to HSE06-D3(BJ) in the barrier differs by 0.02 eV between cluster and slab, or 2% of that value.", "zero_point_terms": "They are harmonic, from the vibrations of 14 atoms at and around the reacting bonds, with all the others held. Each is for r²SCAN+rVV10's own states, and needn't suit a method whose value is between others. None is given for a value whose free molecule isn't wholly among those atoms.", "warnings": "The optimiser's points go through the program's interface for dynamics, which can warn of a trajectory's energy whenever the search jumps to an unrelated structure. A real change of electronic state at a given structure shows against its single point, and is then listed as a doubt."}, "known_errors": ["This sort of step missed our check against measurements. Against 3 measured activation energies of hydrides' and HCl's sticking on Si(001) and Ge(001), with zero-point terms added and the lowest of our mechanisms for each, r²SCAN+rVV10 was off by 0.33 eV on average (98% of their mean size), and too low in each. On the same structures the error was 0.26 eV (77%) in HSE06-D3(BJ), 0.21 eV (62%) in rev-vdW-DF2, 0.19 eV (57%) in RPBE. An apparent activation energy of sticking is only a rough measure of the saddle's energy from the gas.", "In 94 random steps of this kind, a second search with two to four times the tries found a path more than 0.1 eV lower, or one with no barrier, in 6, where barriers averaged 1.0 eV. Six slower ones hadn't ended, and neither search can find a mechanism that wasn't among its routes.", "On our structures, mostly of non-metals, VASP's single points repeated 133 of r²SCAN+rVV10's barriers to 0.008 eV on average (1% of their mean size), and 159 reaction energies to 0.012 eV (1%). A finer k-mesh moved such values by under 0.01 eV on average (under 1%), and by 0.17 eV at most.", "Energies are electronic ones, extrapolated to no smearing, with no zero-point, thermal or entropy terms and no spin–orbit coupling. They hold for this slab and coverage, and the slab's size wasn't varied for this case."], "reacting_bonds": {"site_and_mechanism": "Si₂H₅ goes to a surface Ge atom and Si₂H₅ to the other", "bonds_to_form": ["Si83–Ge4", "Si84–Ge8"], "bonds_to_break": ["Si83–Si84"]}, "outcome": "One saddle was found on the path.", "values": [{"quantity": "barrier", "definition": "The energy of the saddle less that of the path's start.", "eV": {"r²SCAN+rVV10": 0.78, "HSE06-D3(BJ)": 0.82, "rev-vdW-DF2": 0.87, "RPBE": 1.02, "ωB97M-V on a cluster": 1.04}, "agreement": "The slab's 3 methods with dispersion span 0.09 eV, or 12% of r²SCAN+rVV10's value.", "zero_point_term_to_add_eV": {"r²SCAN+rVV10": -0.03}}, {"quantity": "saddle's energy from the gas", "definition": "The energy of the saddle less that of the reactants apart. It's negative where the saddle lies below the gas's level.", "eV": {"r²SCAN+rVV10": 0.17, "HSE06-D3(BJ)": -0.09, "rev-vdW-DF2": 0.31, "RPBE": 1.43, "ωB97M-V on a cluster": 0.24}, "agreement": "The slab's 3 methods with dispersion disagree on the sign, and span 0.40 eV, or 235% of r²SCAN+rVV10's value. RPBE, without dispersion, has the same sign as r²SCAN+rVV10."}, {"quantity": "reverse barrier", "definition": "The energy of the saddle less that of the path's end.", "eV": {"r²SCAN+rVV10": 2.23, "HSE06-D3(BJ)": 2.34, "rev-vdW-DF2": 1.97, "RPBE": 1.87, "ωB97M-V on a cluster": 2.59}, "agreement": "The slab's 3 methods with dispersion span 0.37 eV, or 17% of r²SCAN+rVV10's value.", "zero_point_term_to_add_eV": {"r²SCAN+rVV10": -0.07}}, {"quantity": "largest rise", "definition": "Each method's own largest rise from one state to a later one, between the reactants and the products, among the states that it calculated. In r²SCAN+rVV10 it's from the path's start to the saddle.", "eV": {"r²SCAN+rVV10": 0.78, "HSE06-D3(BJ)": 0.82, "rev-vdW-DF2": 0.87, "RPBE": 1.43, "ωB97M-V on a cluster": 1.04}, "agreement": "The slab's 3 methods with dispersion span 0.09 eV, or 12% of r²SCAN+rVV10's value.", "zero_point_term_to_add_eV": {"r²SCAN+rVV10": -0.03}}, {"quantity": "adsorption energy", "definition": "The energy of the path's start less that of the reactants apart. It's negative where the gas binds, before it reacts. Only places near the reacting sites were searched.", "eV": {"r²SCAN+rVV10": -0.62, "HSE06-D3(BJ)": -0.91, "rev-vdW-DF2": -0.56, "RPBE": 0.4, "ωB97M-V on a cluster": -0.8}, "agreement": "The slab's 3 methods with dispersion agree on the sign, and span 0.35 eV, or 56% of r²SCAN+rVV10's value. RPBE, without dispersion, has the opposite sign to r²SCAN+rVV10."}, {"quantity": "reaction energy", "definition": "The energy of the path's end less that of the reactants apart. It's negative where the step releases energy. The product is the minimum in which this path ends, and may not be the lowest.", "eV": {"r²SCAN+rVV10": -2.06, "HSE06-D3(BJ)": -2.42, "rev-vdW-DF2": -1.65, "RPBE": -0.45, "ωB97M-V on a cluster": -2.35}, "agreement": "The slab's 3 methods with dispersion agree on the sign, and span 0.77 eV, or 37% of r²SCAN+rVV10's value. RPBE, without dispersion, has the same sign as r²SCAN+rVV10."}], "rate_constants": {"about": "log₁₀ of rates in s⁻¹ over one saddle at one site, by harmonic transition-state theory. Each takes its method's energies, and r²SCAN+rVV10's quantum vibrations of the atoms that the zero-point terms cover, with those under 50 cm⁻¹ raised to that. The spread is that of the methods with dispersion. It isn't the whole error, since tunnelling, other paths, anharmonic motion and the other atoms' entropy are left out. None is given where a barrier is too low for the theory, or from a molecule that the method binds by under 3kT. They haven't been checked against measurements, and aren't rates of growth or etching.", "tables": [{"of": "From the path's start over the saddle. The molecule can desorb instead, so this doesn't rank gases by how readily they react.", "rates": [{"celsius": 300, "log10_per_second": {"r²SCAN+rVV10": 5.8, "HSE06-D3(BJ)": 5.5, "rev-vdW-DF2": 5.1, "RPBE": null, "ωB97M-V on a cluster": 3.6}, "spread_in_decades": 2.2}, {"celsius": 400, "log10_per_second": {"r²SCAN+rVV10": 6.8, "HSE06-D3(BJ)": 6.5, "rev-vdW-DF2": 6.2, "RPBE": null, "ωB97M-V on a cluster": 4.9}, "spread_in_decades": 1.9}, {"celsius": 500, "log10_per_second": {"r²SCAN+rVV10": 7.6, "HSE06-D3(BJ)": 7.3, "rev-vdW-DF2": 7.0, "RPBE": null, "ωB97M-V on a cluster": 5.9}, "spread_in_decades": 1.7}]}, {"of": "Backwards from the path's end over the saddle.", "rates": [{"celsius": 300, "log10_per_second": {"r²SCAN+rVV10": -6.0, "HSE06-D3(BJ)": -6.9, "rev-vdW-DF2": -3.7, "RPBE": -2.9, "ωB97M-V on a cluster": -9.1}, "spread_in_decades": 5.4}, {"celsius": 400, "log10_per_second": {"r²SCAN+rVV10": -3.1, "HSE06-D3(BJ)": -3.9, "rev-vdW-DF2": -1.2, "RPBE": -0.5, "ωB97M-V on a cluster": -5.8}, "spread_in_decades": 4.6}, {"celsius": 500, "log10_per_second": {"r²SCAN+rVV10": -1.0, "HSE06-D3(BJ)": -1.7, "rev-vdW-DF2": 0.7, "RPBE": 1.3, "ωB97M-V on a cluster": -3.3}, "spread_in_decades": 4.0}]}]}, "notes": ["HSE06-D3(BJ)'s values, and those on a cluster that build on them, are less sure, since the program warned of the path's start (dispersion reference change)."], "states": {"about": "All of these are r²SCAN+rVV10's, unless a key names another method. An atom's number is its place in the cell, and a bonded neighbour is any atom within about 1.3 times the sum of the covalent radii, which at a saddle can be a mere contact. Energies count from the surface before the step, with any arriving gas far away. An imaginary wavenumber is from DFT's curvature along a direction that the optimiser's model gave, so its size is a lower limit. Stiff vibrations are the harmonic ones above 1300 cm⁻¹, of the atoms around the reacting bonds alone. Bader's charges are left out where their basins were doubtful, and on a slab with covalent bonds between like atoms, where their signs can mislead. Löwdin's are on another scale, and are too positive by the electrons that their orbitals miss, as their mean shows. A slab's gap and edges are those of the whole thin slab at its k-points, surface states and underside included, so they aren't the material's own. Those points omit Γ, so they can overstate even the slab's gap, and serve only to compare states. Where a molecule has no bound empty level, its LUMO is a state of its box. The dipole is the whole cell's, and is positive where its positive end is on top.", "in_order": [{"state": "the surface before the step", "is": "a minimum", "bonded_neighbours_Å": {"Ge4": "Ge8 2.43, Ge7 2.43, Ge16 2.43", "Ge8": "Ge4 2.43, Ge5 2.50, Ge20 2.57"}, "loewdin_charges_e": {"Ge4": 0.18, "Ge8": -0.08, "mean of all atoms": 0.03}, "gap_eV": {"r²SCAN+rVV10": 0.98, "HSE06-D3(BJ)": 1.33}, "band_edges_from_the_vacuum_eV": {"r²SCAN+rVV10": {"highest_filled": -5.0, "lowest_empty": -4.02}, "HSE06-D3(BJ)": {"highest_filled": -5.14, "lowest_empty": -3.81}}, "dipole_e_Å": -0.06}, {"state": "the arriving gas", "is": "a molecule of Si₄H₁₀", "lengths_Å": {"Si83–Si84": 2.34}, "stiff_vibrations_per_cm": [2191, 2192, 2194, 2203], "bonded_neighbours_Å": {"Si83": "H95 1.49, H96 1.49, Si91 2.34, Si84 2.34", "Si84": "H89 1.49, H90 1.49, Si85 2.34, Si83 2.34"}, "loewdin_charges_e": {"Si83": 0.24, "Si84": 0.24, "mean of all atoms": 0.05}, "homo_lumo_gap_eV": {"r²SCAN+rVV10": 5.79, "HSE06-D3(BJ)": 6.35}}, {"state": "the path's start", "is": "a minimum", "energy_eV": -0.62, "lengths_Å": {"Si83–Ge4": 3.22, "Si84–Ge8": 3.76, "Si83–Si84": 2.34}, "stiff_vibrations_per_cm": [1848, 2166, 2201, 2215], "bonded_neighbours_Å": {"Ge4": "Ge7 2.45, Ge16 2.45, Ge8 2.46", "Ge8": "Ge4 2.46, Ge5 2.50, Ge20 2.52", "Si83": "H95 1.49, H96 1.54, Si84 2.34, Si91 2.34", "Si84": "H89 1.48, H90 1.49, Si85 2.34, Si83 2.34"}, "loewdin_charges_e": {"Ge4": 0.2, "Ge8": -0.15, "Si83": 0.29, "Si84": 0.23, "mean of all atoms": 0.03}, "gap_eV": {"r²SCAN+rVV10": 1.3, "HSE06-D3(BJ)": 1.67}, "dipole_e_Å": 0.17}, {"state": "the saddle", "is": "a saddle", "energy_eV": 0.17, "lengths_Å": {"Si83–Ge4": 2.58, "Si84–Ge8": 2.75, "Si83–Si84": 2.55}, "angles_deg": {"Si84–Si83–Ge4": 85, "Si83–Si84–Ge8": 84}, "imaginary_wavenumber_per_cm": 344, "stiff_vibrations_per_cm": [1901, 2011, 2170, 2196], "bonded_neighbours_Å": {"Ge4": "Ge8 2.43, Ge16 2.44, Ge7 2.44, Si83 2.58", "Ge8": "Ge4 2.43, Ge5 2.46, Ge20 2.49, Si84 2.75", "Si83": "H95 1.49, H96 1.54, Si91 2.35, Si84 2.55, Ge4 2.58", "Si84": "H89 1.49, H90 1.52, Si85 2.33, Si83 2.55, Ge8 2.75"}, "loewdin_charges_e": {"Ge4": 0.15, "Ge8": -0.08, "Si83": 0.16, "Si84": 0.27, "mean of all atoms": 0.03}, "gap_eV": {"r²SCAN+rVV10": 1.05, "HSE06-D3(BJ)": 1.42}, "dipole_e_Å": -0.04}, {"state": "the path's end", "is": "a minimum", "energy_eV": -2.06, "lengths_Å": {"Si83–Ge4": 2.41, "Si84–Ge8": 2.4, "Si83–Si84": 4.41}, "stiff_vibrations_per_cm": [2171, 2176, 2218, 2220], "bonded_neighbours_Å": {"Ge4": "Si83 2.41, Ge8 2.45, Ge7 2.45, Ge16 2.45", "Ge8": "Si84 2.40, Ge5 2.44, Ge4 2.45, Ge20 2.45", "Si83": "H96 1.48, H95 1.49, Si91 2.34, Ge4 2.41", "Si84": "H89 1.48, H90 1.49, Si85 2.35, Ge8 2.40"}, "loewdin_charges_e": {"Ge4": -0.01, "Ge8": -0.02, "Si83": 0.26, "Si84": 0.26, "mean of all atoms": 0.03}, "gap_eV": {"r²SCAN+rVV10": 2.08, "HSE06-D3(BJ)": 2.44}, "dipole_e_Å": 0.01}]}, "structures": {"about": "Positions in Å of the reacting groups and the atoms that hold them, with the vacuum along +z. The slab is periodic in its plane, so two bonded atoms may be printed a cell apart. The minima and saddles are r²SCAN+rVV10's.", "the path's start": "Ge4 2.18 4.55 14.93; Ge5 5.91 4.31 15.18; Ge7 0.00 5.63 15.16; Ge8 4.08 5.95 15.61; Ge16 2.02 2.81 13.21; Ge20 3.98 7.00 13.32; Si83 1.67 3.33 17.87; Si84 2.32 5.35 18.87; Si85 4.63 5.54 19.23; H86 5.07 6.94 18.99; H87 4.90 5.18 20.65; H88 5.40 4.61 18.37; H89 1.74 6.50 18.14; H90 1.64 5.27 20.20; Si91 2.55 1.47 18.97; H92 2.15 0.19 18.32; H93 4.03 1.57 19.02; H94 2.03 1.50 20.36; H95 0.19 3.25 17.74; H96 2.18 3.24 16.41", "the saddle": "Ge4 2.04 4.39 15.04; Ge5 5.95 4.28 15.20; Ge7 -0.05 5.64 15.18; Ge8 4.00 5.77 15.43; Ge16 1.98 2.79 13.20; Ge20 4.05 7.05 13.30; Si83 2.12 3.55 17.48; Si84 3.04 5.87 18.00; Si85 5.20 6.18 18.82; H86 5.80 7.33 18.08; H87 5.26 6.44 20.28; H88 6.03 4.98 18.53; H89 2.34 7.15 17.67; H90 2.25 5.43 19.22; Si91 3.63 2.44 18.89; H92 3.11 1.09 19.23; H93 4.97 2.32 18.26; H94 3.74 3.24 20.14; H95 0.75 3.56 18.06; H96 2.02 2.47 16.39", "the path's end": "Ge4 2.04 4.25 15.26; Ge5 6.02 4.25 15.17; Ge7 0.03 5.64 15.20; Ge8 4.03 5.67 15.26; Ge16 2.01 2.82 13.26; Ge20 4.00 7.08 13.25; Si83 1.90 3.00 17.31; Si84 3.99 6.87 17.34; Si85 5.84 6.51 18.74; H86 6.87 7.55 18.47; H87 5.41 6.62 20.16; H88 6.45 5.17 18.53; H89 3.90 8.34 17.10; H90 2.73 6.47 18.03; Si91 3.58 3.14 18.93; H92 3.20 2.22 20.03; H93 4.90 2.71 18.39; H94 3.72 4.51 19.49; H95 0.61 3.38 17.96; H96 1.80 1.55 16.99"}, "run_times": ["relaxations with the learned potential PET-MAD and D3(BJ) (82 atoms): 18 s on 8 vCPUs (Intel Xeon).", "search for the step's paths with the learned potential PET-MAD and D3(BJ) (96 atoms): 1,130 s on 16 vCPUs (AMD EPYC).", "r²SCAN+rVV10 relaxation in our DFT code, with the learned potential PET-MAD choosing the steps, 4 runs (82 to 96 atoms): 97 to 404 s each on 16 vCPUs (AMD EPYC, Intel Xeon).", "r²SCAN+rVV10 single point in our DFT code, with a search for lower electronic states, 7 runs (82 to 96 atoms): 135 to 247 s each on 16 vCPUs (AMD EPYC, AMD EPYC 9755, Intel Xeon).", "r²SCAN+rVV10 relaxation of a molecule in our DFT code, with the learned potential PET-MAD choosing the steps (14 atoms): 49 s on 8 vCPUs (AMD EPYC).", "r²SCAN+rVV10 single point of a molecule in our DFT code, with a search for lower electronic states (14 atoms): 30 s on 8 vCPUs (AMD EPYC).", "r²SCAN+rVV10 search for saddles and their ends in our DFT code, with the learned potential PET-MAD choosing the steps (96 atoms): 1,686 s on 16 vCPUs (AMD EPYC).", "rev-vdW-DF2 single point of a molecule in our DFT code, with a search for lower electronic states (14 atoms): 22 s on 8 vCPUs (AMD EPYC).", "RPBE single point of a molecule in our DFT code, with a search for lower electronic states (14 atoms): 12 s on 8 vCPUs (AMD EPYC).", "HSE06-D3(BJ) single point of a molecule in our DFT code, with a search for lower electronic states (14 atoms): 49 s on 8 vCPUs (Intel Xeon).", "rev-vdW-DF2 single point in our DFT code, with a search for lower electronic states (82 atoms): 182 s on 16 vCPUs (AMD EPYC).", "RPBE single point in our DFT code, with a search for lower electronic states (82 atoms): 160 s on 16 vCPUs (Intel Xeon).", "HSE06-D3(BJ) single point in our DFT code, with a search for lower electronic states (82 atoms): 23 s on one H200.", "rev-vdW-DF2 single points on 3 structures in our DFT code, with a search for lower electronic states (96 atoms): 426 s on 16 vCPUs (Intel Xeon).", "RPBE single points on 3 structures in our DFT code, with a search for lower electronic states (96 atoms): 301 s on 16 vCPUs (AMD EPYC).", "HSE06-D3(BJ) single points on 3 structures in our DFT code, with a search for lower electronic states (96 atoms): 5,350 s on 16 vCPUs (Intel Xeon).", "r²SCAN+rVV10 force constants by finite differences in our DFT code, 4 runs (82 to 96 atoms): 572 to 2,374 s each on 16 vCPUs (AMD EPYC, Intel Xeon).", "r²SCAN+rVV10 force constants by finite differences in our DFT code (14 atoms): 443 s on 8 vCPUs (Intel Xeon).", "single points of a molecule or a capped cluster in HSE06-D3(BJ), ωB97M-V, r²SCAN+rVV10, in a triple-zeta basis, in our DFT code, 5 runs (14 to 32 atoms): 12 to 159 s each on 8 vCPUs (AMD EPYC, Intel Xeon)."]}